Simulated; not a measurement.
{"molecule": "Ga(SiH3)2", "what": "The cross section and rate for the ionisation of bis(silyl)gallium by electrons, with its polarisability, in the gas", "formula": "H6GaSi2", "ligands": {"SiH3": "silyl"}, "about": "Each species is calculated as one molecule in vacuum, in its lowest form found. Molecules are chosen to fill series, and some have never been made.", "series": ["The ions of M(SiH3)2, in the gas", "The ions of GaX2, in the gas", "The ions of GaMe₂₋ₙ(SiH3)ₙ, in the gas", "The ions of Ga(SiH3)ₙ, in the gas"], "method": {"structure": "The lowest form found of the neutral, a doublet, from starts that the learned potential OrbMol-v2 proposed. It was relaxed in ωB97X-D3(BJ), in PySCF.", "cross_section": "The binary-encounter-Bethe (BEB) model of Kim and Rudd (Phys. Rev. A 50, 3954), a formula with no fitted constant, on the binding and kinetic energies of Hartree–Fock orbitals from PySCF 2.15.1. Those are in def2-TZVP. The level with the largest share (98%) of the orbital that ωB97X-D3(BJ)'s ion lacks is moved to ωB97M-V's vertical ionisation energy, as is any that lies above that, and the others keep Hartree–Fock's energies, which are often too deep. The rates depend strongly on those levels, so they're rougher than the peak. It's the total over all the ions that a collision gives, but leaves out excitation followed by autoionisation. Orbitals of like energies are listed together. Atoms beyond Ne have that basis uncontracted, and SBKJC core potentials, after Huo and Kim (Chem. Phys. Lett. 319, 576). Ionisation from those cores is left out.", "on_G₀W₀'s_levels": "The same sum, on ωB97X-D3(BJ)'s orbitals in that basis, with their binding energies from PySCF's G₀W₀ (density-fitted, by analytic continuation), and with no level moved. Each estimates a band of the photoelectron spectrum, without spin–orbit coupling, though beyond about 20 eV a real band often breaks up into satellites. Levels that DFT puts deeper than 40 eV only keep DFT's energies, and are marked so. A level's make-up is Löwdin's, in the free atoms' orbitals. Each spin has levels of its own, which only roughly stand for the ion's multiplets.", "dipole_and_polarisability": "ωB97M-V without its VV10 term, in PySCF, with all electrons in x2c-TZVPPall and diffuse functions. The polarisability is the electronic part alone, from the dipole in small static fields."}, "checks_against_measurements": ["On 13 measured peak cross sections of main-group molecules (etchants, CO2 and halides of Si, Ga, Ge and Sn), BEB on Hartree–Fock's levels is off by a mean of 1.54 Å² (20.6%), and it misses the limits that were set beforehand (20% in values, 50% in their differences, and 85% of those with the right sign). Its mean signed error is -9.8%, and its largest is 3.71 Å². Its differences between related molecules are 38% off, and 10 of the 11 that are clearly not zero have the right sign. On those 13, BEB on G₀W₀'s levels is off by 22.7%, and misses the limits too. On 7 more (alcohols, oxides of nitrogen and C2H2), which are too few to judge, the two are off by 12.5% and 20.6%, or 16.1% and 19.5% with a rough value for SiMe4.", "The rates, and the cross sections away from the peak, aren't checked.", "On 240 measured photoelectron bands up to 20 eV, of 50 small closed-shell molecules with no metal (matched in order), G₀W₀ is off by a mean of 0.24 eV (1.6%) and at most 1.0 eV, which passes the limit of 3% that was set beforehand. On 58 measured first bands of closed shells, many with heavy atoms, G₀W₀ is off by a mean of 0.15 eV (1.3%) and at most 0.5 eV, which passes the limit of 3% that was set beforehand. Radicals' aren't checked.", "On 16 measured polarisabilities (of hydrides, halides, three metallocenes and OsO4), ωB97M-V is off by a mean of 0.31 Å³ (3.6%), which passes the limit of 6% that was set beforehand, as do its trends. It had no case like this one, so this counts as unchecked."], "vertical_ionisation_energy_eV": {"ωB97M-V": 7.07, "PBE0-D3(BJ)": 7.12, "r²SCAN-D4": 7.23, "B2GP-PLYP-D3(BJ)": 7.06, "CCSD(T)": 7.11}, "Hartree–Fock_orbitals_[binding_eV,kinetic_eV,electrons]": [[7.5, 16.5, 1, "moved to the ionisation energy"], [9.3, 17.9, 1], [9.7, 17.9, 1], [13.1, 14.4, 8], [13.3, 16.2, 1], [14.5, 16.1, 1], [19.4, 9.5, 3], [19.9, 9.5, 1], [32.0, 352.1, 10], [123.2, 166.8, 6], [179.2, 88.7, 2]], "BEB_cross_section_Å²": {"8 eV": 0.211, "10 eV": 0.758, "12 eV": 1.53, "15 eV": 3.29, "20 eV": 6.42, "30 eV": 10.3, "50 eV": 12.5, "70 eV": 12.5, "100 eV": 11.5, "200 eV": 8.63, "500 eV": 4.96, "1000 eV": 3.03}, "its_peak": {"eV": 58, "Å²": 12.6}, "BEB_rate_coefficient_for_Maxwellian_electrons_m³_per_s": {"kT = 2 eV": {"value": 9.4e-16, "with_the_methods'_highest_and_lowest_ionisation_energies": [8.7e-16, 9.5e-16]}, "kT = 3 eV": {"value": 5.2e-15, "with_the_methods'_highest_and_lowest_ionisation_energies": [5e-15, 5.2e-15]}, "kT = 5 eV": {"value": 2.6e-14, "with_the_methods'_highest_and_lowest_ionisation_energies": [2.5e-14, 2.6e-14]}, "kT = 10 eV": {"value": 1.1e-13, "with_the_methods'_highest_and_lowest_ionisation_energies": [1.1e-13, 1.1e-13]}}, "on_G₀W₀'s_levels": {"G₀W₀_levels_[binding_eV,kinetic_eV,electrons,make-up]": [[7.2, 17.8, 1, "62% Ga 4p"], [9.1, 18.7, 1, "50% Si 3p, 29% Ga 4p"], [9.5, 18.8, 1, "52% Si 3p, 27% Ga 4p"], [12.5, 14.5, 8, "57% H 1s, 39% Si 3p"], [12.9, 17.6, 1, "46% Ga 4s, 37% Si 3p"], [13.6, 17.3, 1, "48% Ga 4s, 34% Si 3p"], [17.7, 10.2, 3, "48% Si 3s, 38% H 1s"], [18.0, 10.5, 1, "49% Si 3s, 34% H 1s"], [26.1, 353.9, 10, "100% Ga 3d"], [105.4, 165.7, 6, "100% Ga 3p", "DFT's"], [156.2, 88.0, 2, "99% Ga 3s", "DFT's"]], "BEB_cross_section_Å²": {"8 eV": 0.157, "10 eV": 0.713, "12 eV": 1.48, "15 eV": 3.65, "20 eV": 7.11, "30 eV": 11.2, "50 eV": 13.5, "70 eV": 13.4, "100 eV": 12.4, "200 eV": 9.28, "500 eV": 5.36, "1000 eV": 3.28}, "its_peak": {"eV": 57, "Å²": 13.6}, "BEB_rate_coefficient_for_Maxwellian_electrons_m³_per_s": {"kT = 2 eV": 9.2e-16, "kT = 3 eV": 5.4e-15, "kT = 5 eV": 2.8e-14, "kT = 10 eV": 1.2e-13}, "agreement": "Its first level, at 7.23 eV, is 2% above ωB97M-V's vertical ionisation energy. Its peak is 8% above that on Hartree–Fock's levels, and its rate at kT = 3 eV is 4% above theirs."}, "in_ωB97M-V": {"dipole_moment_D": 0.31, "mean_polarisability_Å³": 16.0}, "atoms_in_ωB97X-D3(BJ)_Å": "Ga 0.000 0.000 0.000; Si 2.319 -0.666 -0.113; H 3.199 0.002 0.884; H 2.368 -2.132 0.140; H 2.885 -0.419 -1.463; Si -1.127 0.833 1.967; H -1.105 2.319 1.890; H -0.500 0.430 3.255; H -2.548 0.400 1.994", "run_times": ["ωB97X-D3(BJ) relaxations of a neutral species, with its vibrations, and its single points in four functionals and with spin–orbit coupling, and its ions at that structure, its Hartree–Fock orbitals and its dipole in small fields, in PySCF (9 atoms): 543 s on 4 vCPUs (AMD EPYC).", "ωB97X-D3(BJ) single points of a neutral and its cation, with the neutral's Hartree–Fock orbitals and G0W0 levels, in PySCF (9 atoms): 70 s on 4 vCPUs (AMD EPYC)."]}